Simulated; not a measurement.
{"formula": "MnGeP2", "space_group": "I-42d", "property": "the band gap as a Kohn–Sham gap plus an explicit derivative discontinuity", "method": {"name": "the GLLB-SC potential, starting from the crystal as relaxed in r²SCAN", "program": "GPAW 26.7.0", "run_in": "GLLB-SC", "in_general": "Kuisma and colleagues' potential (2010) models exact exchange, and jumps when an electron is added. It runs self-consistently on the ground state's structure, in any antiferromagnetic order, without spin–orbit coupling. Against measured gaps (Tran and Blaha's list, 2017), at measured cells, ours err by 0.35 eV without bias for 29 common s–p semiconductors. They average 0.8 eV too high for 19 wide-gap insulators, and 0.9 too low for four copper(I) compounds. GPAW gives the levels and the discontinuity, and our own scripts find the band edges. Any check in JDFTx uses pseudopotentials from an atomic solver of our own, since it can't read GPAW's files.", "caveats": ["GLLB-SC is erratic for antiferromagnets. In our tests Fe₂O₃'s gap lay 2.8 eV over the measured one, and those of MnO, Cr₂O₃, CoO and NiO 0.3 to 1.3 under."]}, "notes": ["GLLB-SC is erratic for antiferromagnets. In our tests Fe₂O₃'s gap lay 2.8 eV over the measured one, and those of MnO, Cr₂O₃, CoO and NiO 0.3 to 1.3 under. Where a second program found a gap too, that differed from GPAW's by up to 0.9 eV."], "caution": "Some of these results are doubtful; see the notes after them.", "structure": {"cell": {"a": 5.578, "c": 10.585}, "sites": [["Mn", "4a", 0, 0, 0], ["Ge", "4b", 0, 0, 0.5], ["P", "8d", 0.2631, 0.25, 0.125]], "relaxed_in": "r²SCAN", "starting_structure": "a calculated one from the Alexandria database"}, "values": {"band_gap_in_GLLB-SC_in_eV": 2.09, "excess_of_the_least_direct_gap_over_the_band_gap_in_GLLB-SC_in_eV": 0.47}, "notes_on_the_results": {"notes": ["Band gap in GLLB-SC, by GPAW, on the structure and in the magnetic order that r²SCAN gave: 2.09 eV, indirect, from Γ to the zone-boundary point k = (0, 0, 1). The least direct gap is 2.56 eV, at a point near k = (0, 0, 0.13). It began from free atoms with the ground state's moments, so a shell that has a choice of orbitals may have filled others than the ground state's. Here k is in the reciprocal axes of the conventional cell.", "The Kohn–Sham levels lie 1.46 eV apart, and the derivative discontinuity raises the empty ones by 0.63 eV.", "Band gap in r²SCAN itself, by our DFT code in the ground state: 1.11 eV, indirect, from Γ to the zone-boundary point k = (0, 0, 1).", "Moments within atomic spheres in GLLB-SC: Mn 4.50 μB (r²SCAN has 3.91)."], "on_the_method": {"caveats": ["The least direct gap is 2.56 eV, at a point near k = (0, 0, 0.13). It began from free atoms with the ground state's moments, so a shell that has a choice of orbitals may have filled others than the ground state's."]}}, "run_times": {"this_calculation": ["GPAW, GLLB-SC ground state and band-edge search (8 atoms, 75 k-points, spin-polarised): 3.4 min on 16 vCPUs (Intel Xeon)."]}}